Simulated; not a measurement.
{"formula": "NaScTe4", "space_group": "P4/nbm", "property": "spin–orbit splittings at the band edges", "method": {"name": "r²SCAN with spin–orbit coupling", "program": "dft", "known_error": "In our tests on 11 semiconductors with no atom heavier than tellurium, r²SCAN's split-off energies were typically 5% under the measured ones (in Carrier and Wei, arXiv:cond-mat/0403409), while its gaps are usually too narrow, and its spin splittings have had only one test against measurement (Sakano et al., arXiv:1205.3005)."}, "notes": ["The bands, and so the gap, were made self-consistent with spin–orbit coupling, with no atom moved."], "caution": "The crystal's structure or ground state is in some doubt; see the notes after the results.", "structure": {"origin_choice": 2, "cell": {"a": 6.64, "c": 7.82}, "sites": [["Na", "2a", 0.25, 0.25, 0], ["Sc", "2b", 0.25, 0.25, 0.5], ["Te", "8m", 0.1008, 0.8992, 0.2766]], "relaxed_in": "r²SCAN+rVV10", "starting_structure": "a calculated one from the Alexandria database"}, "values": {"r²SCAN_gap_without_the_coupling_eV": 0.07, "r²SCAN_gap_with_the_coupling_eV": 0.0}, "ground_state": {"method": "r²SCAN+rVV10", "program": "dft", "energy_above_hull_meV_per_atom": 55, "magnetic_order": "none"}, "notes_on_the_results": {"notes": ["With the coupling any gap is under 0.05 eV in this functional, so there are no band edges to tell of.", "HSE06 with the coupling keeps a gap, of 0.29 eV.", "The remaining notes are on the crystal's structure and ground state.", "In r²SCAN+rVV10, a gap as narrow as this crystal's is often half the real one, or less.", "Spin–orbit coupling takes the ground state's density of states at the Fermi level from 0.00 to 0.10 per eV per atom."]}, "run_times": {"this_property": ["r²SCAN single point, 3 runs (12 atoms): from 11 s (36 k-points) to 35 s (256 k-points) on 4 vCPUs (Intel Xeon), summing to 63 s.", "r²SCAN single point with band energies (12 atoms, 150 k-points, bands at 88 k-points): 25 s on 16 vCPUs (Intel Xeon).", "r²SCAN single point with band energies (12 atoms, 150 k-points, bands at 26 k-points): 39 s on 4 vCPUs (Intel Xeon).", "r²SCAN+SOC single point with band energies (12 atoms, 5×5×5 k-mesh, with a search for the band edges over many further k-points): 31 s on 16 vCPUs (Intel Xeon).", "Together these used 22 vCPU-minutes."]}}